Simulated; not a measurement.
{"formula": "AgPdRhO4", "space_group": "Imma", "property": "surface energy and band edges", "of": {"face": "(0 1 1)", "terminations": ["Pd, with Ag at 0.62 Å beneath it as cut", "Ag, with 3 O at 0.76 Å beneath it as cut"]}, "method": {"name": "r²SCAN on a slab", "program": "dft"}, "notes": ["The cut breaks 8.9 Pd–O (2.03 to 2.05 Å) and 5.9 Ag–O (2.22 Å) bonds per nm², for the two new faces together.", "The slab's two sides differ, so its energy and stress are their means, and any pair of numbers is in the order of the terminations.", "The slab is bare and stoichiometric. A learned potential (PET-OMat) chose its cut.", "The remaining notes are on the crystal's structure and ground state.", "r²SCAN puts Cu's and Ag's filled d levels too high, so such a compound's gap is typically 0.8 to 1.5 eV too narrow, and can close."], "caution": "Some of these results are doubtful; see the notes after them.", "structure": {"cell": {"a": 6.246, "b": 6.291, "c": 8.769}, "sites": [["Ag", "4e", 0, 0.25, 0.6283], ["Pd", "4a", 0, 0, 0], ["Rh", "4c", 0.25, 0.25, 0.25], ["O", "8h", 0, 0.0427, 0.2299], ["O", "8i", 0.2096, 0.25, 0.0187]], "relaxed_in": "r²SCAN", "starting_structure": "a calculated one from the Alexandria database", "slab": {"atoms": 42, "thickness_A": 15.3, "surface_cell": {"a": 6.23, "b": 6.23, "gamma": 60.1}}}, "values": {"mean_surface_energy_J_per_m2": null, "ionisation_energy_eV": null, "electron_affinity_eV": null}, "ground_state": {"method": "r²SCAN", "program": "dft", "energy_above_hull_meV_per_atom": 43, "magnetic_order": "none"}, "notes_on_the_results": {"notes": ["As cut, the slab has an electric field inside, from a polar cut or from charge that passes between its sides, and it wasn't relaxed. Another termination of this face needn't have one. Such a field tilts a slab's levels, and makes its energy depend on its thickness. So its figures are unreliable, and none is given as a value."], "on_the_method": {"known_error": "None applies, since it gives no value."}}, "run_times": {"this_property": ["The learned potential PET-OMat, first guess at the structure, which DFT may not use (14 atoms): 9 s on 4 vCPUs (AMD EPYC).", "The learned potential PET-OMat, screening and relaxations of candidate slabs, 3 runs (at most 128 atoms): from 2.0 min (1 face) to 11 min (12 faces) on 16 vCPUs, summing to 16 min.", "r²SCAN single point, 29 runs: from 17 s (28 atoms, 120 k-points) to 7.3 min (140 atoms, 49 k-points, cell with vacuum) on 16 vCPUs, summing to 57 min.", "r²SCAN single point, 4 runs: from 12 s (14 atoms, 175 k-points) to 87 s (42 atoms, 16 k-points, cell with vacuum) on 4 vCPUs (Intel Xeon), summing to 2.3 min.", "r²SCAN relaxation in a fixed cell, 15 runs (cell with vacuum): from 33 s (42 atoms, 16 k-points, 7 steps) to 7.4 min (140 atoms, 25 k-points, 5 steps) on 16 vCPUs, summing to 39 min.", "HSE06 single point with band energies (14 atoms, 108 k-points, bands at 4 k-points): 22 s on 16 vCPUs (AMD EPYC).", "r²SCAN single point with band energies, 2 runs (14 atoms, bands at 1 k-point): 10 s (108 k-points) and 10 s (5×5×5 k-mesh) on 4 vCPUs (Intel Xeon).", "r²SCAN single point with band energies (140 atoms, 49 k-points, bands at 16 k-points, cell with vacuum): 7.6 min on 16 vCPUs (AMD EPYC).", "HSE06 single point, 5 runs (cell with vacuum): from 3.0 min (42 atoms, 16 k-points) to 11 min (84 atoms, 9 k-points) on 16 vCPUs, summing to 32 min.", "Together these used 41 vCPU-hours.", "These runs were for 6 cuts of its faces together."]}}